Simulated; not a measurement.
{"formula": "MgGa2SnN4", "space_group": "I-42m", "property": "relaxed structure and formation energy", "method": {"name": "r²SCAN", "program": "dft", "known_error": "On compounds other than oxides and halides in our tests, it missed measured formation enthalpies by 0.06 eV per atom and volumes by 1.6% on average. Its competing phases and elements may have used one too. Put on one zero, their energies agreed within 0.13 meV per atom in nine of ten, but about one magnetic run in fifty ended in another state."}, "notes": ["A learned potential took the relaxation's first steps, and DFT finished it. No distortion of lower symmetry was looked for, except any that an order of spins or orbitals brings, so the crystal may be unstable against one.", "The values with spin–orbit coupling rest on a further run, with no atom moved. All the others leave it out.", "The hull is built from a list of measured and predicted phases of these elements, in the same method. Most of those were relaxed by a learned potential and then loosely by DFT, which in a few left the potential's cell as it was.", "Our list of phases has no other structure of this formula, so none was compared.", "The gap in r²SCAN is typically 20 to 30% too narrow, by our tests."], "structure": {"cell": {"a": 4.642, "c": 9.333}, "sites": [["Mg", "2a", 0, 0, 0], ["Ga", "4d", 0, 0.5, 0.25], ["Sn", "2b", 0, 0, 0.5], ["N", "8i", 0.2499, 0.2499, 0.1336]], "relaxed_in": "r²SCAN", "before_relaxation": {"source": "a calculated one from the Alexandria database", "space_group": "I-42m", "cell": {"a": 4.692, "c": 9.425}, "sites": [["Mg", "2a", 0, 0, 0], ["Ga", "4d", 0, 0.5, 0.25], ["Sn", "2b", 0, 0, 0.5], ["N", "8i", 0.2497, 0.2497, 0.1334]]}}, "values": {"formation_energy_eV_per_atom": -0.533, "energy_above_hull_meV_per_atom": 44, "cohesive_energy_eV_per_atom": 4.26, "band_gap_eV": 1.65, "gap_is_direct": true, "least_direct_gap_eV": 1.65, "density_g_per_cm3": 5.59, "volume_Å3_per_atom": 12.57, "magnetic_order": "none", "formation_energy_with_spin_orbit_eV_per_atom": -0.531, "band_gap_with_spin_orbit_eV": 1.65, "least_direct_gap_with_spin_orbit_eV": 1.65, "dimensions_of_bonding": 3, "is_polar": false, "nearest_neighbours_Å": {"Ga–N": 1.97, "Mg–N": 2.06, "Sn–N": 2.06}, "neighbours": {"Mg": "4 N at 2.06 Å [MgN₄ tetrahedron]", "Ga": "4 N at 1.97 Å [GaN₄ tetrahedron]", "Sn": "4 N at 2.06 Å [SnN₄ tetrahedron]", "N": "2 Ga at 1.97 Å, 1 Mg at 2.06 Å and 1 Sn at 2.06 Å"}, "shortest_distances_of_other_pairs_Å": {"Mg–Sn": 3.28, "Ga–Ga": 3.28, "Mg–Ga": 3.29, "Ga–Sn": 3.29}, "lowest_mixture_of_other_formulas": [{"formula": "GaN", "space_group": "P6_3mc", "share_of_atoms": 0.5, "formation_energy_eV_per_atom": -0.653, "structure_is_from": "the Materials Project"}, {"formula": "MgSnN2", "space_group": "Pna2_1", "share_of_atoms": 0.5, "formation_energy_eV_per_atom": -0.501, "structure_is_from": "the Materials Project"}], "energy_above_that_mixture_meV_per_atom": 44}, "notes_on_the_results": {"notes": ["Through its 4 N, Mg shares corners with 8 Ga and 4 Sn. Through its 4 N, Ga shares corners with 4 Mg, 4 Ga (Ga–N–Ga 113°) and 4 Sn. Through its 4 N, Sn shares corners with 4 Mg and 8 Ga.", "The formation energy is relative to hcp Mg, α-Ga, grey Sn and N₂ molecules.", "No moments survive from a start with parallel spins.", "The band gap is direct, at Γ."]}, "run_times": {"relaxation_and_ground_state": ["The learned potential PET-MAD, first guess at the structure, which DFT may not use (8 atoms): 13 s on 4 vCPUs (Intel Xeon).", "r²SCAN single point, 3 runs (8 atoms): from 3 s (5×5×5 k-mesh, spin-polarised) to 6 s (75 k-points) on 4 vCPUs, summing to 15 s.", "r²SCAN relaxation (8 atoms, 5×5×5 k-mesh, 5 steps): 12 s on 4 vCPUs (Intel Xeon Platinum 8488C).", "r²SCAN single point with band energies, 2 runs (8 atoms, 5×5×5 k-mesh): 3 s (bands at 3 k-points) and 11 s (bands at 70 k-points) on 4 vCPUs.", "r²SCAN+SOC single point with band energies (8 atoms, 75 k-points, bands at 7 k-points): 6 s on 4 vCPUs (AMD EPYC 9R45).", "Together these used 4.0 vCPU-minutes."]}}